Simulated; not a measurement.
{"formula": "EuPt2As2", "space_group": "P4/nmm", "property": "plasma frequency and Fermi velocity", "method": {"name": "r²SCAN", "program": "The DFT code and BoltzTraP2 26.3.1", "known_error": "In our tests on 28 metals, its plasma frequencies missed the measured ones by 13% in the median and were mostly too high, most of all in the magnets Fe and FeSn, at 1.7 and 2.6 times the measured."}, "notes": ["BoltzTraP2 interpolated the bands from 1694 irreducible k-points. The sums over the Fermi surface are at 300 K, without spin–orbit coupling. The plasma frequency is Drude's, unscreened. All electrons are taken to have one mean free path λ, which isn't calculated. Correlations that make electrons heavier are left out.", "These are the figures of the magnetic order that is given, and can change much with that order.", "The remaining notes are on the crystal's structure and ground state.", "r²SCAN puts Eu's filled 4f levels too high, which narrows the gap of a compound of divalent Eu or closes it, and its volume can be 5% too small.", "r²SCAN can choose the wrong magnetic order in a metal."], "values": {"plasma_frequency_eV": 3.31, "rms_fermi_velocity_1e5_m_per_s": 3.42, "resistivity_times_mean_free_path_1e-16_ohm_m2": 18.8, "lowest_plasma_frequency_eV": 2.36, "highest_plasma_frequency_eV": 3.7, "resistivity_times_mean_free_path_along_best_axis_1e-16_ohm_m2": 15.1, "resistivity_times_mean_free_path_along_worst_axis_1e-16_ohm_m2": 37.1}, "structure": {"origin_choice": 2, "cell": {"a": 4.464, "c": 9.817}, "sites": [["Eu", "2c", 0.25, 0.25, 0.2513], ["Pt", "2a", 0.75, 0.25, 0], ["Pt", "2c", 0.25, 0.25, 0.6186], ["As", "2b", 0.75, 0.25, 0.5], ["As", "2c", 0.25, 0.25, 0.8696]], "relaxed_in": "r²SCAN", "starting_structure": "a calculated one from the Materials Project"}, "ground_state": {"method": "r²SCAN", "program": "dft", "energy_above_hull_meV_per_atom": 70, "magnetic_order": "antiferromagnetic"}, "notes_on_the_results": {"notes": ["The plasma frequency is 3.70 eV in the ab plane and 2.36 along c, with a root mean square of 3.31. On their own k-mesh, these sums have 0.70 states per eV and atom at the Fermi level.", "The resistivity times λ is 15.1 × 10⁻¹⁶ Ω m² in the ab plane and 37.1 along c, with a harmonic mean of 18.8."]}, "run_times": {"this_property": ["r²SCAN single point with band energies, 14 runs (20 atoms, 256 k-points, spin-polarised): from 71 s (bands at 50 k-points) to 3.8 min (bands at 339 k-points) on 16 vCPUs (AMD EPYC), summing to 34 min.", "BoltzTraP2, band interpolation and Boltzmann transport, 5 runs (20 atoms): from 12 s (40 bands, 50 irreducible k-points) to 34 s (44 bands, 1,694 irreducible k-points) on 4 vCPUs (Intel Xeon), summing to 94 s.", "Together these used 9.2 vCPU-hours."]}}